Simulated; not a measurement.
{"formula": "LaIrPdSi2", "space_group": "I-4m2", "property": "band gap", "method": {"name": "HSE06, without phonons or spin–orbit coupling", "program": "dft", "known_error": "In our tests HSE06 closed several narrow gaps, of up to 0.3 eV, and an optical one of 0.75 eV. A zero can also be false where the real crystal has a lower symmetry."}, "values": {"band_gap_eV": 0.0, "band_gap_with_spin_orbit_eV": null}, "structure": {"cell": {"a": 4.19, "c": 10.201}, "sites": [["La", "2a", 0, 0, 0], ["Ir", "2c", 0, 0.5, 0.25], ["Pd", "2d", 0, 0.5, 0.75], ["Si", "4e", 0, 0, 0.3751]], "relaxed_in": "r²SCAN", "starting_structure": "a calculated one from the Open Quantum Materials Database"}, "ground_state": {"method": "r²SCAN", "program": "dft", "energy_above_hull_meV_per_atom": 72, "band_gap_eV": 0.0, "band_gap_with_spin_orbit_eV": 0.0, "magnetic_order": "none"}, "notes_on_the_results": {"notes": ["HSE06 with spin–orbit coupling wasn't run, since so plain a metal would have no gap with it either."]}, "run_times": {"this_property": ["HSE06 single point with band energies (5 atoms, 243 k-points, bands at 10 k-points): 21 s on 16 vCPUs (AMD EPYC)."]}}